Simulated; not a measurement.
{"conductor": "IrAl (CsCl type)", "boundary": "Σ5 (310)[001] symmetric tilt boundary", "disorientation_deg": 36.9, "series": ["The resistance of grain boundaries in IrAl (CsCl type): symmetric tilt about [001]", "The resistance of grain boundaries in IrAl (CsCl type): the misorientation of the (310) twin, on other planes through [001]", "The resistance of the Σ5 (310)[001] symmetric tilt boundary in cubic conductors"], "method": "Landauer transmission at zero bias between two semi-infinite perfect crystals, from plane-wave PAW DFT in our DFT code, in r²SCAN, PBEsol, LAK (the meta-GGA of Lebeda, Aschebrock and Kümmel) and PBEsol+SOC (with spin–orbit coupling), all on one structure. The junction's potential comes from a slab of 102 atoms, with about 15 Å or more of each crystal, k-points that span 38 Å or more, a Gaussian smearing of 0.1 eV and no search for lower electronic states. The program then solved that slab again with Fermi–Dirac occupations at 300 K, on k-points that it chose for an error of 1% in the resistance (319 inequivalent ones in r²SCAN, where the table of runs counts the first run's). Each crystal's potential comes from a bulk run of its own. The plane waves fade out smoothly around 570 eV in r²SCAN, 330 eV in PBEsol, 570 eV in LAK and 330 eV in PBEsol+SOC. The conductance per area, G, is averaged over the electrons' energies at 300 K, with the atoms at rest, and is summed over 1,098 inequivalent k-points in r²SCAN, which the program refined. With G₁ and G₂ the perfect crystals' ballistic conductances, the specific resistance is 1/G − (1/G₁ + 1/G₂)/2, a formula that takes the arriving electrons' directions to be randomised. 1 fΩ m² is 10⁻¹⁵ Ω m².", "structure_found_by": "The clean boundary is flat, ordered and at 0 K. 1,011 trials on interatomic potentials, ranked by the learned potential PET-MAD, proposed its forms, at the crystal's own composition. r²SCAN relaxed the best in a periodic bicrystal, whose boundaries are about 13 Å apart, and this is the lowest that ended soundly, or the simplest that ties with it. It was then set between two perfect crystals at r²SCAN's lattice, which were held at the offset of that bicrystal's grains, and r²SCAN relaxed the 18 Å between them again, in a slab with about 7 Å or more of each.", "tests": "On 15 ordered grain boundaries in 11 conductors, 25 Å of each crystal in the slab changed the resistance by at most 0.5%. Relaxing a region about 10 Å thicker around each of those boundaries changed its resistance by at most 2%. As a second code, SIESTA with TBtrans repeated 200 of our smaller ordered boundaries in PBEsol, on the same structures and by the same formula. Of those, 95 had a guest, and 183 were drawn at random. It gave no result on 2 more. Our DFT code's whole resistance differed from SIESTA's by a median 1.3%, and by at most 20%.", "lab_check": "We found no usable measurement of the resistance of a boundary or fault in such a compound. On elemental metals' clean boundaries this method missed its lab check, as in earlier studies, since real polycrystals resisted up to several times as much.", "doubts": ["Some of these results are doubtful; see the notes after them."], "results": {"r²SCAN": {"specific_resistance_fOhm_m2": 5.28, "conductance_per_fOhm_m2": 0.1184, "perfect_crystal's_ballistic_conductance_per_fOhm_m2": 0.316, "percent_of_channels_reflected": 62.5, "program's_estimate_of_the_k_sum's_error_in_the_conductance_percent": 0.7}, "PBEsol": {"specific_resistance_fOhm_m2": 4.9, "conductance_per_fOhm_m2": 0.1266, "perfect_crystal's_ballistic_conductance_per_fOhm_m2": 0.334, "percent_of_channels_reflected": 62.1, "program's_estimate_of_the_k_sum's_error_in_the_conductance_percent": 0.7}, "LAK": {"specific_resistance_fOhm_m2": 6.54, "conductance_per_fOhm_m2": 0.09942, "perfect_crystal's_ballistic_conductance_per_fOhm_m2": 0.285, "percent_of_channels_reflected": 65.1, "program's_estimate_of_the_k_sum's_error_in_the_conductance_percent": 0.7}, "PBEsol+SOC": {"specific_resistance_fOhm_m2": 5.13, "conductance_per_fOhm_m2": 0.1204, "perfect_crystal's_ballistic_conductance_per_fOhm_m2": 0.314, "percent_of_channels_reflected": 61.7, "program's_estimate_of_the_k_sum's_error_in_the_conductance_percent": 0.8}}, "range_across_methods_as_percent_of_their_mean": 30.0, "resistivity_that_one_such_boundary_across_a_line_every_10_nm_would_add_uOhm_cm": {"r²SCAN": 52.8, "PBEsol": 49.0, "LAK": 65.4, "PBEsol+SOC": 51.3}, "copper_calculated_likewise": {"boundary": "Σ5 (210)[001] symmetric tilt boundary", "specific_resistance_fOhm_m2": {"r²SCAN": 0.142, "PBEsol": 0.14, "LAK": 0.146}, "this_boundary's_over_that": {"r²SCAN": 37, "PBEsol": 35, "LAK": 45}}, "the_boundary": {"about": "In r²SCAN, for the clean boundary in the periodic bicrystal. A bond joins unlike atoms within 3.24 Å. An atom is disturbed if its neighbours lie, as a root mean square, over a tenth of the shortest bond from their places in either grain.", "lattice_constants_A": [2.994, 2.994, 2.994], "energy_J_m2": 1.369, "excess_volume_A3_per_A2": 0.5, "repeat's_area_A2": 28.3, "the_boundary's_plane_is": "a mirror", "disturbed_atoms_per_nm2": 35.3, "net_bonds_missing_per_nm2": 14.1, "shortest_distances_A": {"bicrystal": {"Al–Al": 2.6, "Al–Ir": 2.49, "Ir–Ir": 2.58}, "bulk": {"Al–Al": 2.99, "Al–Ir": 2.59, "Ir–Ir": 2.99}}}, "its_electrons": {"method": "r²SCAN", "percent_reflected_at_0.15_eV_below_the_Fermi_level_at_it_and_0.15_eV_above": [60, 61, 70], "least_and_most_Bader_charge_e": {"between_the_crystals": {"Al": [2.13, 2.33], "Ir": [-2.47, -1.96]}, "in_the_lower_crystal": {"Al": 2.33, "Ir": -2.33}}}, "structure": {"repeat_in_the_plane_A": [[2.9936, 0.0, 0.0], [0.0, 9.4666, 0.0]], "lower_crystal": {"fills_the_heights_below_A": 3.563, "vectors_A": [[2.9936, 0.0, 0.0], [0.0, 9.4666, 0.0], [0.0, -2.84, 0.9467]], "atoms_A": [["Ir", 0.0, 7.1, 4.037], ["Al", 1.497, 6.153, 5.93]]}, "atoms_between_A": [["Al", 1.497, 2.377, 4.035], ["Ir", 0.0, 7.108, 4.048], ["Al", 1.497, 9.003, 4.994], ["Ir", 0.0, 4.271, 4.981], ["Al", 1.497, 6.175, 5.942], ["Ir", 0.0, 1.435, 5.915], ["Al", 1.497, 3.33, 6.901], ["Ir", 0.0, 8.075, 6.89], ["Ir", 0.0, 5.239, 7.805], ["Al", 1.497, 0.529, 7.834], ["Ir", 0.0, 2.395, 8.757], ["Al", 1.497, 7.127, 8.813], ["Al", 1.497, 4.308, 9.728], ["Ir", 0.0, 9.089, 9.719], ["Ir", 0.0, 6.227, 10.707], ["Al", 1.497, 1.505, 10.858], ["Al", 1.497, 8.129, 11.508], ["Ir", 0.0, 3.439, 11.512], ["Al", 1.497, 5.284, 12.806], ["Ir", 0.0, 0.405, 12.806], ["Ir", 0.0, 3.439, 14.101], ["Al", 1.497, 8.129, 14.105], ["Al", 1.497, 1.505, 14.755], ["Ir", 0.0, 6.227, 14.905], ["Ir", 0.0, 9.089, 15.894], ["Al", 1.497, 4.308, 15.885], ["Al", 1.497, 7.127, 16.8], ["Ir", 0.0, 2.395, 16.856], ["Al", 1.497, 0.529, 17.779], ["Ir", 0.0, 5.239, 17.808], ["Ir", 0.0, 8.075, 18.722], ["Al", 1.497, 3.33, 18.712], ["Al", 1.497, 6.175, 19.671], ["Ir", 0.0, 1.435, 19.698], ["Al", 1.497, 9.003, 20.619], ["Ir", 0.0, 4.271, 20.632], ["Al", 1.497, 2.377, 21.578], ["Ir", 0.0, 7.108, 21.565]], "upper_crystal": {"fills_the_heights_above_A": 22.05, "vectors_A": [[-2.9936, 0.0, 0.0], [0.0, -9.4666, 0.0], [0.0, 2.84, 0.9467]], "atoms_A": [["Ir", 2.994, 2.367, 16.843], ["Al", 1.497, 3.313, 18.736]]}}, "notes_on_the_results": {"doubts": ["In the transmission's longer slab r²SCAN leaves a force of 0.18 eV/Å on a relaxed atom."]}, "run_times": ["r²SCAN relaxation between two leads, in our DFT code (66 atoms): 15 s on one H200.", "r²SCAN transmission in our DFT code (102 atoms): 317 s on one H200.", "PBEsol transmission in our DFT code (102 atoms): 169 s on one H200.", "LAK transmission in our DFT code (102 atoms): 322 s on one H200.", "PBEsol+SOC transmission in our DFT code (102 atoms): 980 s on one H200."]}